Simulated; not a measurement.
{"subject": "a clean grain boundary", "material": "Mo (bcc)", "boundary": "Σ73 (11 5 0)[001] symmetric tilt boundary", "method": "Plane-wave PAW DFT in our DFT code, at 0 K, without vibrations or spin–orbit coupling. The cell is a periodic bicrystal of 118 atoms, with two equivalent boundaries about 16 Å apart. r²SCAN relaxed its atoms (to 0.01 eV/Å, from a shaken start in place of the program's test for saddles) and its third vector, with the other two held at r²SCAN's bulk lattice. The boundary's energy is the bicrystal's excess over the perfect crystal, on the same k-points in the plane. The work of separation is the energy to part one boundary into two faces in the same repeat, so it has no plastic work and no larger reconstruction. The faces are as the cut leaves them, and may keep part of the boundary. r²SCAN relaxed the faces on a coarser mesh, and their energy is on the bicrystal's. The values in PBEsol and RPBE are single points on r²SCAN's structures, scaled evenly to each method's own bulk volume. The bicrystal's mesh has 56 k-points, a Gaussian smearing of 0.15 eV is extrapolated to none, and the smooth cutoff's middle is 450 eV in r²SCAN, 450 eV in PBEsol and 450 eV in RPBE. The search for lower electronic states was on for these energies.", "search": "Potentials only proposed the structures. 2,288 trials, many with annealing, varied the grains' slide and the boundary's number of atoms, in repeats of up to 2 coincidence cells. Most ran on the learned potential NEP89, and the learned potential PET-MAD ranked the best. The first two searches, which were independent, ended on the same energy. r²SCAN relaxed 4 candidates, and this is the lowest that ended soundly, or the simplest within 0.003 J/m² plus 0.7% of it. The cut is the weakest that the potential found among 88 flat and wavy ones, with the two weakest compared in r²SCAN.", "lab_check": "This sort missed its lab check, of clean boundaries in metals. The median of three of our higher-energy boundaries stood for a polycrystal. The energies were measured hot, and ours are at 0 K. Works of separation are unchecked.", "our_tests": "These are of samples from all our crystals. Of 62 boundaries searched again, about three times as long and from other seeds, 4 fell by 3 to 5% in energy and no other by over 1%. In 30, grains 1.7 times as thick changed the energy by 1.3% on average (at most 6.5%), and the excess volume by 0.03 Å (10% of its mean). Relaxing 13 again, with no symmetry and the program's own tolerances and test for saddles, left 12 within 0.5%, while one grain of the other transformed. On six, VASP's r²SCAN was within 3% of our DFT code's in the work of separation, and in the energy within 4%, or 0.003 J/m² for a twin of 0.02.", "geometry": {"relation": "The upper grain is the lower one turned by 180° about the boundary's normal.", "disorientation_deg": 41.1, "lower_grain's_directions": {"x": "[001]", "y": "[5 -11 0]"}, "r²SCAN_lattice_constants_A": [3.151, 3.151, 3.151], "in_series": ["symmetric tilt about [001], at 48.9° (the tilt angle, which is 0° on (100))"]}, "boundary_energy_J_m2": {"r²SCAN": 2.308, "PBEsol": 2.246, "RPBE": 2.061}, "work_of_separation_J_m2": {"r²SCAN": 4.41, "PBEsol": 4.71, "RPBE": 3.8}, "agreement": "The methods agree on the sign of the boundary's energy, and span 11% of r²SCAN's value. The methods agree on the sign of the work of separation, and span 21% of r²SCAN's value.", "r²SCAN_form": {"about": "A bond joins atoms within 3.8 Å. An atom is disturbed if its nearest shells, of twelve or more atoms, lie, as a root mean square, over a tenth of the shortest bond from their places in either grain. A hole's radius is the distance from its middle to the nearest nucleus. Counts are for one boundary.", "excess_volume_A3_per_A2": 0.28, "repeat_in_coincidence_cells": 1, "repeat's_area_A2": 60.0, "the_boundary's_plane_is": "no mirror or glide plane", "disturbed_atoms_per_nm2": 31.7, "net_bonds_missing_per_nm2": 11.7, "bonds_cut_in_separation_per_nm2": 51.7, "shortest_distances_A": {"bicrystal": {"Mo–Mo": 2.41}, "bulk": {"Mo–Mo": 2.73}}, "roomiest_hole's_radius_A": {"bicrystal": 2.16, "bulk": 1.76}}, "r²SCAN_sites": {"about": "The 12 most disturbed of the boundary's unlike sites, and then the bulk's.", "columns": ["element", "height_over_the_boundary_A", "in_each_repeat", "bonds", "shortest_bond_A", "mean_bond_A", "voronoi_volume_A3", "bader_charge_e"], "rows": [["Mo", 0.4, 1, 14, 2.67, 3.04, 18.2, 0.06], ["Mo", 0.4, 1, 14, 2.57, 3.0, 17.2, 0.05], ["Mo", 0.38, 1, 12, 2.47, 2.86, 15.9, -0.15], ["Mo", 0.71, 1, 15, 2.64, 3.08, 17.8, 0.08], ["Mo", 1.47, 1, 13, 2.41, 2.89, 15.3, -0.09], ["Mo", -0.67, 1, 13, 2.41, 2.89, 15.3, -0.09], ["Mo", -0.85, 1, 13, 2.61, 2.98, 17.5, 0.02], ["Mo", -0.76, 1, 13, 2.48, 2.92, 16.3, 0.02], ["Mo", 1.57, 1, 13, 2.48, 2.92, 16.2, 0.01], ["Mo", 1.65, 1, 13, 2.61, 2.94, 16.8, 0.01], ["Mo", 1.81, 1, 14, 2.59, 3.02, 17.8, 0.04], ["Mo", -1.01, 1, 14, 2.58, 3.02, 17.8, 0.03], ["Mo", "bulk", null, 14, 2.73, 2.91, 15.6, 0.0]]}, "r²SCAN_other_forms": [{"repeat_in_coincidence_cells": 1, "boundary_energy_J_m2": 2.329, "excess_volume_A3_per_A2": 0.26}, {"repeat_in_coincidence_cells": 1, "boundary_energy_J_m2": 2.347, "excess_volume_A3_per_A2": 0.27}], "r²SCAN_structure": {"about": "The relaxed bicrystal, in Cartesian Å. One boundary lies at z = 15.66, and the other at about 0.", "cell": [[3.151, 0.0, 0.0], [1.575, 19.035, 0.0], [0.0, 0.0, 31.321]], "atoms": ["Mo 2.39 0.60 0.38", "Mo 2.36 7.57 0.40", "Mo 2.36 14.68 0.40", "Mo 0.92 2.76 0.71", "Mo 1.35 9.81 1.47", "Mo 4.37 16.78 1.57", "Mo 2.73 4.84 1.65", "Mo 2.91 11.94 1.81", "Mo 2.63 18.92 2.34", "Mo 1.10 6.90 2.55", "Mo 4.29 13.95 2.68", "Mo 2.64 2.03 3.00", "Mo 2.78 8.99 3.39", "Mo 2.72 16.02 3.54", "Mo 1.10 4.04 3.74", "Mo 1.20 11.15 4.08", "Mo 4.25 18.15 4.36", "Mo 2.71 6.13 4.59", "Mo 2.76 13.18 4.79", "Mo 1.11 1.21 5.12", "Mo 1.16 8.22 5.40", "Mo 4.29 15.26 5.62", "Mo 2.68 3.27 5.88", "Mo 2.74 10.33 6.16", "Mo 2.69 17.34 6.41", "Mo 1.13 5.34 6.66", "Mo 1.16 12.41 6.92", "Mo 2.69 0.41 7.20", "Mo 2.73 7.44 7.46", "Mo 2.72 14.48 7.70", "Mo 1.12 2.49 7.97", "Mo 1.17 9.53 8.24", "Mo 4.28 16.56 8.50", "Mo 2.72 4.58 8.77", "Mo 2.74 11.62 9.01", "Mo 2.69 18.64 9.27", "Mo 1.15 6.65 9.55", "Mo 1.14 13.71 9.81", "Mo 2.69 1.71 10.05", "Mo 2.74 8.73 10.31", "Mo 2.68 15.78 10.59", "Mo 1.13 3.79 10.86", "Mo 1.16 10.84 11.08", "Mo 4.25 17.84 11.35", "Mo 2.75 5.88 11.68", "Mo 2.73 12.94 11.89", "Mo 1.09 0.91 12.10", "Mo 1.19 7.91 12.39", "Mo 4.27 15.03 12.72", "Mo 2.71 3.04 12.93", "Mo 2.78 10.07 13.09", "Mo 2.63 17.01 13.49", "Mo 1.14 5.10 13.79", "Mo 1.10 12.17 13.94", "Mo 2.60 0.13 14.08", "Mo 2.90 7.11 14.66", "Mo 2.77 14.23 14.81", "Mo 1.21 2.25 14.90", "Mo 1.34 9.24 14.99", "Mo 2.33 18.43 16.04", "Mo 2.37 11.46 16.06", "Mo 2.37 4.36 16.06", "Mo 3.81 16.27 16.37", "Mo 3.38 9.22 17.14", "Mo 0.35 2.25 17.23", "Mo 1.99 14.19 17.31", "Mo 1.82 7.09 17.47", "Mo 2.10 0.12 18.01", "Mo 3.63 12.13 18.21", "Mo 0.43 5.09 18.34", "Mo 2.09 17.01 18.66", "Mo 1.95 10.05 19.05", "Mo 2.01 3.02 19.20", "Mo 3.63 15.00 19.41", "Mo 3.53 7.89 19.74", "Mo 0.47 0.88 20.02", "Mo 2.02 12.91 20.25", "Mo 1.97 5.86 20.45", "Mo 3.62 17.83 20.78", "Mo 3.57 10.81 21.06", "Mo 0.44 3.78 21.28", "Mo 2.04 15.76 21.54", "Mo 1.98 8.71 21.82", "Mo 2.03 1.69 22.07", "Mo 3.60 13.69 22.32", "Mo 3.57 6.63 22.58", "Mo 2.04 18.63 22.86", "Mo 1.99 11.60 23.12", "Mo 2.00 4.56 23.36", "Mo 3.60 16.54 23.63", "Mo 3.56 9.51 23.90", "Mo 0.45 2.47 24.16", "Mo 2.01 14.46 24.43", "Mo 1.99 7.41 24.68", "Mo 2.04 0.39 24.93", "Mo 3.57 12.39 25.21", "Mo 3.59 5.32 25.47", "Mo 2.04 17.33 25.71", "Mo 1.98 10.30 25.97", "Mo 2.04 3.26 26.26", "Mo 3.60 15.24 26.52", "Mo 3.56 8.20 26.74", "Mo 0.48 1.19 27.01", "Mo 1.97 13.16 27.34", "Mo 2.00 6.10 27.55", "Mo 3.63 18.13 27.76", "Mo 3.53 11.13 28.05", "Mo 0.45 4.00 28.38", "Mo 2.02 16.00 28.59", "Mo 1.94 8.96 28.75", "Mo 2.09 2.02 29.15", "Mo 3.59 13.93 29.45", "Mo 3.62 6.87 29.60", "Mo 2.13 18.90 29.74", "Mo 1.82 11.93 30.32", "Mo 1.96 4.80 30.47", "Mo 3.52 16.79 30.56", "Mo 3.38 9.80 30.66"]}, "run_times": ["search for the boundary's low forms, on the learned potential NEP89 (in LAMMPS) and the learned potential PET-MAD, 2 runs: 1,216 to 1,293 s each on 16 vCPUs (AMD EPYC).", "r²SCAN relaxation of the bulk, in our DFT code (1 atoms): 12 s on 16 vCPUs (AMD EPYC).", "r²SCAN relaxation of one form of the boundary, with single points of it and of the perfect crystal, in our DFT code, 3 runs (116 to 124 atoms): 1,212 to 1,791 s each on 16 vCPUs (AMD EPYC).", "r²SCAN relaxation of one form of the boundary, with single points of it and of the perfect crystal, in our DFT code (238 atoms): 1,216 s on 32 vCPUs (AMD EPYC).", "r²SCAN single points of the bicrystal and the perfect crystal, in our DFT code, 3 runs (116 to 124 atoms): 1,470 to 3,745 s each on 32 vCPUs (AMD EPYC, Intel Xeon).", "search for the weakest cut, on the learned potential PET-MAD (118 atoms): 117 s on 16 vCPUs (AMD EPYC).", "r²SCAN relaxation and single point of the cleaved cell, in our DFT code, 2 runs (118 atoms): 2,762 to 4,149 s each on 32 vCPUs (AMD EPYC).", "PBEsol relaxation of the bulk, in our DFT code (1 atoms): 13 s on 16 vCPUs (AMD EPYC).", "PBEsol single points of the bicrystal and the perfect crystal, in our DFT code (118 atoms): 2,954 s on 16 vCPUs (Intel Xeon).", "PBEsol single point of the cleaved cell, in our DFT code (118 atoms): 1,568 s on 32 vCPUs (Intel Xeon).", "RPBE relaxation of the bulk, in our DFT code (1 atoms): 13 s on 16 vCPUs (AMD EPYC).", "RPBE single points of the bicrystal and the perfect crystal, in our DFT code (118 atoms): 2,385 s on 16 vCPUs (Intel Xeon).", "RPBE single point of the cleaved cell, in our DFT code (118 atoms): 908 s on 32 vCPUs (AMD EPYC)."]}